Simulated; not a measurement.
{"formula": "La3Au3Bi4", "space_group": "I-43d", "property": "point defect", "of": {"defect": "Bi vacancy"}, "method": {"name": "HSE06 supercell at one k-point, with the atoms held where r²SCAN+rVV10 left them after a search in PBEsol, and corrected for its size", "program": "VASP 6.6.1, with our DFT code for the band gap and the permittivities, and pydefect 0.10.1 for the correction", "known_error": "Seven anion vacancies' levels were 0.5 eV from measured ones on average."}, "notes": ["Charges from +3 to −3 were calculated, in a supercell of 60 atoms whose images lie 10.3 Å apart. There, at one mean-value k-point, away from Γ, VASP relaxed 16 defect structures with PBEsol, and then, with r²SCAN+rVV10, the best at each charge that the defect held. A relaxation stops, often at its first step in the second functional, once it is predicted to gain under 4 meV more in the first or 8 meV in the second, and that gain is counted. One that runs out of steps may have up to 50 meV left. The size correction (after Kumagai and Oba) uses a static permittivity of 34.", "The remaining notes are on the crystal's structure and ground state.", "The ground state's band edges weren't searched for again with spin–orbit coupling, so its gap with that may be too wide. The ground state's two gaps alone don't show whether spin–orbit coupling has inverted the bands.", "Without spin–orbit coupling, the gap in r²SCAN+rVV10 of a compound of Pb, Bi or Po can be far wider than the real one, as it is in PbTe and Bi₂Te₃.", "With spin–orbit coupling a gap in r²SCAN+rVV10 is usually too narrow, unless the bands are inverted, so it needn't be nearer the real one than the gap without."], "caution": "Some of these results are doubtful; see the notes after them.", "structure": {"cell": {"a": 10.334}, "sites": [["La", "12a", 0.375, 0, 0.25], ["Au", "12b", 0.875, 0, 0.25], ["Bi", "16c", 0.0874, 0.0874, 0.0874]], "relaxed_in": "r²SCAN+rVV10", "starting_structure": "a calculated one from the Materials Project"}, "values": {"host_band_gap_eV": 0.77}, "ground_state": {"method": "r²SCAN+rVV10", "program": "our DFT code", "energy_above_hull_meV_per_atom": 0, "magnetic_order": "none"}, "notes_on_the_results": {"notes": ["VASP then ran HSE06 on five of the defect's structures and on the perfect cell, with the atoms held. Those are the states that were stable in r²SCAN or might become so, and the hybrid hasn't tested any other charge. The valence-band top is the perfect cell's highest level, moved by r²SCAN's step from its k-point to the true top, and the gap of 0.8 eV is HSE06's by our DFT code. These values leave out spin–orbit coupling, which narrows the ground state's gap by 0.20 eV.", "As the Fermi level rises through the gap, the defect's charge goes from +1 to 0, then −1. (+1/0) lies 0.57 eV above the valence-band top and 0.21 eV below the conduction-band bottom. (0/−1) lies 0.65 eV above the valence-band top and 0.12 eV below the conduction-band bottom.", "Counting from the valence-band top, the study from r²SCAN+rVV10's energies, in the same gap, has (+1/0) at 0.48 eV; (0/−1) at 0.56 eV.", "At a charge of +1, its 3 nearest Au (at first 2.91 Å away) move about 0.05 Å inwards, and its 3 nearest La (at first 3.53 Å away) move about 0.05 Å outwards. At a charge of 0, with one unpaired electron and 38% of the atoms' spin on one Au, two La and two Bi, its 3 nearest Au (at first 2.91 Å away) move about 0.1 Å inwards, and its 3 nearest La (at first 3.53 Å away) move about 0.05 Å outwards. At a charge of −1, its 3 nearest Au (at first 2.91 Å away) move about 0.1 Å inwards, and its 3 nearest La (at first 3.53 Å away) move by under 0.05 Å on average.", "Much of the conduction-band bottom lies on La, whose 4f levels r²SCAN+rVV10 misplaces, so the defect's levels are less sure than usual. Not every starting structure settled in the search for a distortion that traps an electron at a charge of +3, so a lower state at a charge of +2 may have been missed.", "The charge 0 is stable by only 0.04 eV, which is within this method's error, so it may not be stable at all."]}, "run_times": {"this_property": ["Our DFT code, r²SCAN single point, 2 runs (20 atoms): 20 s (3×3×3 k-mesh) and 44 s (5×5×5 k-mesh) on 4 vCPUs (AMD EPYC).", "Our DFT code, r²SCAN single point with band energies, 2 runs (20 atoms, 4×4×4 k-mesh): 18 s (bands at 20 k-points) and 32 s (bands at 28 k-points) on 16 vCPUs (AMD EPYC).", "Our DFT code, r²SCAN single point with band energies (20 atoms, 4×4×4 k-mesh, bands at 12 k-points): 56 s on 4 vCPUs (AMD EPYC).", "Our DFT code, HSE06 single point with band energies (20 atoms, 3×3×3 k-mesh, bands at 3 k-points): 4.8 min on 16 vCPUs (AMD EPYC).", "Our DFT code, r²SCAN single point with band energies (20 atoms, 32 k-points, bands at 4 k-points): 32 s on 4 vCPUs (AMD EPYC).", "Our DFT code, r²SCAN DFPT Γ-point phonons, permittivity and Born charges with their ground state (20 atoms, 5×5×5 k-mesh, further k-points of its own for the field's response): 5.3 min on 16 vCPUs (AMD EPYC).", "pydefect, finite-size charge corrections, 25 runs: 2 to 3 s each on 4 vCPUs (AMD EPYC), summing to 64 s.", "Its runs, timed or not, include those on the perfect crystal, and the semilocal search for the defect's structures."]}}